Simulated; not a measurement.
{"formula": "V2Se9", "space_group": "C2/c", "property": "surface energy and band edges", "of": {"face": "(0 1 0)", "termination": "3 Se, with 2 Se at 0.81 Å beneath it as cut"}, "method": {"name": "r²SCAN+rVV10 on a slab, with HSE06 for the band edges that are marked so", "program": "dft", "known_error": "Magnets with a gap are untested, and on ten faces of other crystals ionisation energies were on average 0.8 eV too low in r²SCAN and 0.4 eV off in HSE06, and up to 1.7 and 1.1 too low."}, "notes": ["The slab was started in the crystal's magnetic order, and no other was tried at the face.", "Layers, chains or molecules can stay where the learned potential left them, with forces under the limit, so the outer atoms' moves are unsure.", "The moments are sizes, for each element's outermost atoms, however deep those lie. Each is within a sphere whose radius is about 0.4 of its atom's shortest bond, so a change in that bond at the face changes the value by that alone.", "The cut breaks no bond between nearest neighbours.", "The slab's atoms weren't shaken in DFT, so any distortion that orders the orbitals at the face may have been missed. In our tests with a U on six faces whose ions have a choice of orbitals, shaking lowered two surface energies, by 12 and 23%.", "The slab is bare and stoichiometric. A learned potential (PET-OMat) chose its cut and starting positions, from which r²SCAN+rVV10 relaxed it, with its middle held. A reconstruction may have been missed.", "The remaining notes are on the crystal's structure and ground state.", "Without a U, the gap in r²SCAN+rVV10 of a compound with moments on an open d shell can be several times too narrow.", "r²SCAN+rVV10 can choose the wrong magnetic order, or give one to a crystal that really has none."], "values": {"surface_energy_J_per_m2": 0.16, "ionisation_energy_eV": 5.18, "electron_affinity_eV": 4.29, "ionisation_energy_hse06_eV": 5.62, "electron_affinity_hse06_eV": 3.99, "gap_at_face_eV": 0.89, "tensile_surface_stress_averaged_over_directions_N_per_m": 0.0, "outer_atoms_move_out_from_slab_middle_A": {"Se": 0.02}, "moment_within_spheres_of_topmost_atoms_μB": {"V": 1.04}, "their_moment_within_spheres_in_the_crystal_μB": {"V": 1.03}}, "structure": {"cell": {"a": 10.705, "b": 12.461, "c": 8.146, "beta": 94.73}, "sites": [["V", "8f", 0.126, 0.2328, 0.4117], ["Se", "4e", 0, 0.0852, 0.25], ["Se", "8f", 0.0599, 0.1512, 0.9609], ["Se", "8f", 0.1011, 0.3109, 0.1093], ["Se", "8f", 0.1658, 0.341, 0.676], ["Se", "8f", 0.2396, 0.4139, 0.4441]], "relaxed_in": "r²SCAN+rVV10", "starting_structure": "a guess, made by putting other elements into another crystal's structure, and relaxing or resizing it with learned potentials", "slab": {"atoms": 88, "thickness_A": 24.9, "surface_cell": {"a": 8.15, "b": 10.71, "gamma": 94.7}}}, "ground_state": {"method": "r²SCAN+rVV10", "program": "dft", "energy_above_hull_meV_per_atom": 0, "magnetic_order": "antiferromagnetic"}, "notes_on_the_results": {"notes": ["The remaining notes are on the crystal's structure and ground state.", "The crystal's relaxation began in space group P-1 with 22 atoms in the primitive cell, and ended within 0.03 Å of the higher symmetry of space group C2/c."]}, "run_times": {"this_property": ["The learned potential PET-OMat, first guess at the structure, which DFT may not use (44 atoms): 16 s on 4 vCPUs (AMD EPYC).", "The learned potential PET-OMat, screening and relaxations of candidate slabs, 3 runs: from 9 s (at most 129 atoms) to 4.3 min (at most 96 atoms, 5 faces) on 16 vCPUs (AMD EPYC), summing to 6.8 min.", "r²SCAN+rVV10 relaxation in a fixed cell, 4 runs (spin-polarised, cell with vacuum): from 2.0 min (44 atoms, 9 k-points, 7 steps) to 5.9 min (132 atoms, 4 k-points, 7 steps) on 16 vCPUs (AMD EPYC), summing to 15 min.", "r²SCAN+rVV10 single point, 7 runs (spin-polarised): from 31 s (44 atoms, 4 k-points, cell with vacuum) to 4.9 min (132 atoms, 6 k-points, cell with vacuum) on 16 vCPUs (AMD EPYC), summing to 13 min.", "r²SCAN+rVV10 single point with band energies, 4 runs (spin-polarised): from 26 s (44 atoms, 8 k-points, bands at 1 k-point) to 14 min (132 atoms, 6 k-points, bands at 14 k-points, cell with vacuum) on 16 vCPUs (AMD EPYC), summing to 23 min.", "HSE06 single point with band energies (44 atoms, 4 k-points, bands at 3 k-points, spin-polarised): 2.6 min on 32 vCPUs (AMD EPYC).", "HSE06 single point (44 atoms, 4 k-points, spin-polarised, cell with vacuum): 4.6 min on 16 vCPUs (AMD EPYC).", "Together these used 18 vCPU-hours.", "These runs were for 2 cuts of its faces together."]}}